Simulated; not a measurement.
{"formula": "Pu2O2Cl5", "space_group": "Cmmm", "property": "magnetic ground state among collinear orders", "method": {"name": "r²SCAN+U (U = 1 eV on Pu)", "program": "dft", "known_error": "Our tests don't give its error for the magnetic order of a compound of Np or Pu, and it can choose the wrong order, or give one to a crystal that really has none."}, "notes": ["The moments are spins alone, and a site's is that within a sphere whose radius is about 0.4 of its atom's shortest bond.", "A label such as Cl1 counts that element's sites, in the structure's order.", "The values with spin–orbit coupling rest on a further run, with no atom moved and the spins started along c. All the others leave it out. A small change in an actinide's spin doesn't show that the coupling matters little.", "The polarisation is averaged over about 0.1 eV.", "The moments on plutonium are the spins alone, without the orbital moment, which opposes the spin and is usually as large or larger. The real moments on plutonium, and their order, may be quite different, or they may vanish."], "caution": "Some of these results are doubtful; see the notes after them.", "values": {"magnetic_order": "ferromagnetic", "kind_of_order_is_decided_in_this_method": false, "net_moment_μB_per_formula_unit": 7.0, "magnetisation_T": 0.34, "site_moments_μB": {"Pu": 3.17, "O": -0.22, "Cl1": -0.03, "Cl2": -0.04}, "spin_polarisation_at_fermi_level_percent": 100, "whole_band_gap_of_the_insulating_spin_eV": 2.38, "with_spin_orbit": {"sizes_of_spin_moments_μB": {"Pu": 3.0, "O": 0.19}, "net_spin_moment_μB_per_formula_unit": 6.74}, "without_it_on_the_same_k_points": {"sizes_of_spin_moments_μB": {"Pu": 3.17, "O": 0.22}, "net_spin_moment_μB_per_formula_unit": 7.0}, "list_of_orders": [{"order": "spins opposed in none of the Pu–Pu pairs at 4.09 Å, none at 4.47 Å and all at 5.46 Å", "energy_meV_per_magnetic_atom": 0.0}, {"order": "parallel spins", "energy_meV_per_magnetic_atom": 0}, {"order": "spins opposed in none of the Pu–Pu pairs at 4.09 Å, half at 4.47 Å and none at 5.46 Å", "energy_meV_per_magnetic_atom": 1.1}, {"order": "spins opposed in none of the Pu–Pu pairs at 4.09 Å, half at 4.47 Å and all at 5.46 Å", "energy_meV_per_magnetic_atom": 1.6}, {"order": "spins opposed in all of the Pu–Pu pairs at 4.09 Å, none at 4.47 Å and all at 5.46 Å", "energy_meV_per_magnetic_atom": 216}]}, "structure": {"cell": {"a": 8.363, "b": 14.096, "c": 4.092}, "sites": [["Pu", "4i", 0, 0.1937, 0], ["O", "4j", 0, 0.1937, 0.5], ["Cl", "2a", 0, 0, 0], ["Cl", "8p", 0.1866, 0.3555, 0]], "relaxed_in": "r²SCAN+U (U = 1 eV on Pu)", "starting_structure": "a calculated one, made by putting other elements into a structure from the Materials Project or the Crystallography Open Database and relaxing it with the learned potential PET-OMat"}, "ground_state": {"method": "r²SCAN+U", "program": "dft", "energy_above_hull_meV_per_atom": 71}, "notes_on_the_results": {"notes": ["By their coarse meshes of k-points, the list's energies can be several meV off.", "The magnetic order is undecided, since the lowest states are too close to rank with confidence. One of them has opposed spins and no net moment, and the values are for another. The pairs that O or Cl bridges at over 140° are Pu–O–Pu at 4.09 Å (180°); and Pu–Cl–Pu at 5.46 Å (180°).", "This is the lowest state found from 13 collinear starts. The list's distances and energies, per Pu, are from rougher runs with fewer k-points, on the structure relaxed from parallel spins. With the two compared states relaxed and with the full k-points, the best other state lies 0.8 meV per Pu higher. The list leaves out further states, from +3.5 up.", "An order of the f orbitals shifts atoms by up to 0.03 Å, which is averaged out in the structure that is given.", "The electrons with a U may settle in several states, and this is the lowest that a search found in this cell. The orbitals with a U have less symmetry than the starting structure, and the atoms were free to follow.", "It is a half-metal, with its gap in the minority spin.", "The crystal comes out as a metal with its U, which suits insulators: a U favours moments, and an order of charges or orbitals that would open a gap can be missed."]}}